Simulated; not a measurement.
{"formula": "Rb2InBr5", "space_group": "I4mm", "property": "effective masses", "method": {"name": "r²SCAN+rVV10 without spin–orbit coupling or phonons, as the bare bands' conductivity masses, averaged over each edge's carriers at 300 K", "program": "The DFT code and BoltzTraP2 26.3.1", "known_error": "In our tests against HSE06 with spin–orbit coupling, r²SCAN's mean masses were 8% off for the electrons of 12 semiconductors and 13% off for the holes of nine, which were mostly too light."}, "notes": ["A carrier's mass is the harmonic mean over directions.", "The distance to the next band is the least at one k-point, among the states within 0.1 eV of the edge.", "Spin–orbit coupling on its heavy atoms can change the masses markedly.", "Coordinates of k are in the reciprocal axes of the conventional cell.", "The remaining notes are on the crystal's structure and ground state.", "The gap of a halide in r²SCAN+rVV10 is typically 25 to 35% too narrow, by our tests."], "structure": {"cell": {"a": 7.907, "c": 9.653}, "sites": [["Rb", "4b", 0, 0.5, 0], ["In", "2a", 0, 0, 0.2066], ["Br", "2a", 0, 0, 0.9462], ["Br", "8c", 0.2313, 0.2313, 0.2581]], "relaxed_in": "r²SCAN+rVV10", "starting_structure": "a calculated one from the Alexandria database"}, "values": {"electron_mass_mₑ": 0.5, "electron_masses_by_direction_mₑ": {"in the ab plane": 0.44, "along c": 0.69}, "electron_density_of_states_mass_mₑ": 0.49, "effective_density_of_conduction_states_at_300_K_per_cm3": 8.6e+18, "conduction_bottom_at": "Γ", "distance_to_the_next_conduction_band_eV": 1.94, "hole_mass_mₑ": 2.2, "hole_masses_by_direction_mₑ": {"in the ab plane": 1.8, "along c": 3.9}, "hole_density_of_states_mass_mₑ": 5.7, "effective_density_of_valence_states_at_300_K_per_cm3": 3.4e+20, "valence_top_at": "near k = (0.31, 0, 0)", "distance_to_the_next_valence_band_eV": 0.0}, "ground_state": {"method": "r²SCAN+rVV10", "program": "dft", "energy_above_hull_meV_per_atom": 49, "magnetic_order": "none"}, "run_times": {"this_property": ["r²SCAN+rVV10 single point with band energies, 2 runs (8 atoms, 3×3×3 k-mesh): 9 s (bands at 1 k-point) and 12 s (bands at 27 k-points) on 4 vCPUs (Intel Xeon).", "r²SCAN+rVV10 single point with band energies, 5 runs (8 atoms, 3×3×3 k-mesh): from 9 s (bands at 71 k-points) to 23 s (bands at 260 k-points) on 16 vCPUs, summing to 78 s.", "BoltzTraP2, band interpolation and Boltzmann transport (8 atoms, 5 bands, 481 irreducible k-points): 13 s on 4 vCPUs (AMD EPYC).", "Together these used 23 vCPU-minutes."]}}